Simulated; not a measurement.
{"formula": "LiCd2InS4", "space_group": "Cm", "property": "relaxed structure and formation energy", "method": {"name": "r²SCAN", "program": "dft", "known_error": "On compounds other than oxides and halides in our tests, it missed measured formation enthalpies by 0.06 eV per atom and volumes by 1.6% on average. Its competing phases and elements may have used any of our builds. Put on one zero, their energies agreed within 0.13 meV per atom in nine of ten, but about one magnetic run in fifty ended in another state."}, "notes": ["A learned potential took the relaxation's first steps, and DFT finished it. No distortion of lower symmetry was looked for, except any that an order of spins or orbitals brings, so the crystal may be unstable against one.", "The hull is built from a list of measured and predicted phases of these elements, in the same method. Most of those were relaxed by a learned potential and then loosely by DFT, which in a few left the potential's cell as it was.", "A label such as Cd1 counts that element's sites, in the structure's order.", "The formation energy is relative to bcc Li, hcp Cd, tetragonal In and orthorhombic S₈.", "Our list of phases has no other structure of this formula, so none was compared.", "The gap in r²SCAN is typically 20 to 30% too narrow, by our tests."], "structure": {"cell": {"a": 15.062, "b": 4.083, "c": 7.142, "beta": 118.12}, "sites": [["Li", "2a", 0, 0, 0], ["Cd", "2a", 0.2511, 0, 0.8981], ["Cd", "2a", 0.7479, 0, 0.4192], ["In", "2a", 0.502, 0, 0.476], ["S", "2a", 0.0559, 0, 0.7131], ["S", "2a", 0.3141, 0, 0.3021], ["S", "2a", 0.5591, 0, 0.2097], ["S", "2a", 0.8188, 0, 0.8118]], "relaxed_in": "r²SCAN", "before_relaxation": {"source": "a calculated one, made by putting other elements into a structure from the Materials Project or the Crystallography Open Database and relaxing it with the learned potential PET-OMat", "space_group": "Cm", "cell": {"a": 15.159, "b": 4.12, "c": 7.183, "beta": 117.69}, "sites": [["Li", "2a", 0, 0, 0], ["Cd", "2a", 0.2494, 0, 0.8925], ["Cd", "2a", 0.7475, 0, 0.4177], ["In", "2a", 0.5007, 0, 0.4721], ["S", "2a", 0.0546, 0, 0.7099], ["S", "2a", 0.3133, 0, 0.2986], ["S", "2a", 0.5593, 0, 0.2067], ["S", "2a", 0.8193, 0, 0.8103]]}}, "values": {"formation_energy_eV_per_atom": -0.951, "energy_above_hull_meV_per_atom": 21, "cohesive_energy_eV_per_atom": 3.19, "band_gap_eV": 1.78, "gap_is_direct": true, "least_direct_gap_eV": 1.78, "density_g_per_cm3": 4.07, "volume_Å3_per_atom": 24.21, "magnetic_order": "none", "dimensions_of_bonding": 3, "is_polar": true, "nearest_neighbours_Å": {"Li–S": 2.41, "In–S": 2.43, "Cd–S": 2.49}, "neighbours": {"Li": "4 S (1 at 2.41, 2 at 2.44 and 1 at 2.56 Å) [LiS₄ tetrahedron, angles 105 to 114°]", "Cd1 and Cd2": "4 S at 2.49 to 2.59 Å [CdS₄ tetrahedron, angles 105 to 116°]", "In": "4 S (1 at 2.43, 1 at 2.50 and 2 at 2.53 Å) [InS₄ tetrahedron, angles 105 to 114°]", "S1": "2 In at 2.53 Å, 1 Li at 2.56 Å and 1 Cd at 2.59 Å", "S2": "1 In at 2.50 Å and 3 Cd at 2.58 Å", "S3": "1 In at 2.43 Å, 2 Li at 2.44 Å and 1 Cd at 2.51 Å", "S4": "1 Li at 2.41 Å and 3 Cd at 2.49 Å"}, "shortest_distances_of_other_pairs_Å": {"Cd–In": 3.91, "Li–In": 3.95, "Cd–Cd": 3.96}, "lowest_mixture_of_other_formulas": [{"formula": "CdS", "space_group": "P6_3mc", "share_of_atoms": 0.5, "formation_energy_eV_per_atom": -0.81, "structure_is_from": "the Materials Project"}, {"formula": "LiInS2", "space_group": "Pna2_1", "share_of_atoms": 0.5, "formation_energy_eV_per_atom": -1.134, "structure_is_from": "the Materials Project"}], "energy_above_that_mixture_meV_per_atom": 21}, "notes_on_the_results": {"notes": ["Through its 4 S, Li shares corners with 2 Li (Li–S–Li 114°), 6 Cd and 4 In. Through its 4 S, each Cd shares corners with 3 Li, 6 Cd (Cd–S–Cd 105 to 112°) and 3 In. Through its 4 S, In shares corners with 4 Li, 6 Cd and 2 In (In–S–In 108°).", "No moments survive from a start with parallel spins.", "The band gap is direct, at Γ."]}, "run_times": {"relaxation_and_ground_state": ["r²SCAN single point, 2 runs (8 atoms): 23 s (48 k-points, spin-polarised) and 23 s (192 k-points) on 4 vCPUs (Intel Xeon).", "r²SCAN relaxation (8 atoms, 48 k-points, 5 steps): 28 s on 4 vCPUs (Intel Xeon Platinum 8124M).", "r²SCAN single point with band energies, 2 runs (8 atoms, 48 k-points): 6 s (bands at 5 k-points) and 15 s (bands at 104 k-points) on 4 vCPUs.", "Together these used 6.3 vCPU-minutes."]}}